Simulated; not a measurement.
{"formula": "KAl2Br7", "space_group": "P2_1/c", "property": "surface energy and band edges", "of": {"face": "(0 0 1)", "termination": "Br (out of KBr3), with AlBr at 1.99 Å, Br at 2.37 Å, KBr2 (out of KBr3) at 3.00 Å and Br at 3.41 Å beneath it as cut"}, "method": {"name": "r²SCAN+rVV10 on a slab, with HSE06 for the band edges that are marked so", "program": "dft", "known_error": "In our tests on ten faces, ionisation energies were on average 0.4 eV off in HSE06 and 0.8 in r²SCAN, and up to 1.1 and 1.7 too low (MgO), and seven faces' affinities 0.3 and 0.4 eV off on average, and up to 0.9 and 1.2; the surface energy is untested."}, "notes": ["The band edges are the crystal's own, and leave out the face's states in the gap.", "The cut isn't flat, but goes round some atoms.", "The cut breaks 7.2 K–Br (3.29 to 3.58 Å) bonds per nm², for the two new faces together.", "The slab is bare and stoichiometric. A learned potential (PET-OMat) chose its cut and starting positions, from which r²SCAN+rVV10 relaxed it, with its middle held. A reconstruction may have been missed.", "The remaining notes are on the crystal's structure and ground state.", "The gap of a halide in r²SCAN+rVV10 is typically 25 to 35% too narrow, by our tests."], "values": {"surface_energy_J_per_m2": 0.16, "ionisation_energy_eV": 7.62, "electron_affinity_eV": 2.85, "ionisation_energy_hse06_eV": 8.11, "electron_affinity_hse06_eV": 2.72, "gap_at_face_eV": 4.65, "filled_surface_states_above_valence_top_eV": 0.13, "tensile_surface_stress_averaged_over_directions_N_per_m": 0.1, "outer_atoms_move_out_from_slab_middle_A": {"Br": 0.03}}, "structure": {"cell": {"a": 10.467, "b": 10.592, "c": 14.295, "beta": 123.27}, "sites": [["K", "4e", 0.1076, 0.1097, 0.3768], ["Al", "4e", 0.172, 0.7135, 0.4562], ["Al", "4e", 0.3951, 0.2083, 0.7938], ["Br", "4e", 0.0337, 0.0811, 0.1225], ["Br", "4e", 0.158, 0.6267, 0.0588], ["Br", "4e", 0.2138, 0.7114, 0.8257], ["Br", "4e", 0.2054, 0.0992, 0.7937], ["Br", "4e", 0.3764, 0.2194, 0.6276], ["Br", "4e", 0.38, 0.5769, 0.5873], ["Br", "4e", 0.4371, 0.1023, 0.3812]], "relaxed_in": "r²SCAN+rVV10", "starting_structure": "a measured one from the Crystallography Open Database", "slab": {"atoms": 80, "thickness_A": 23.9, "surface_cell": {"a": 10.47, "b": 10.59, "gamma": 90.0}}}, "ground_state": {"method": "r²SCAN+rVV10", "program": "dft", "energy_above_hull_meV_per_atom": 11, "magnetic_order": "none"}, "notes_on_the_results": {"notes": ["Another cut of this face gives 0.19 J/m²."]}, "run_times": {"this_property": ["The learned potential PET-OMat, first guess at the structure, which DFT may not use (40 atoms): 9 s on 4 vCPUs (Intel Xeon).", "The learned potential PET-OMat, screening and relaxations of candidate slabs, 4 runs: from 96 s (at most 128 atoms, 1 face) to 14 min (at most 128 atoms, 13 faces) on 16 vCPUs (AMD EPYC), summing to 22 min.", "r²SCAN+rVV10 relaxation in a fixed cell, 8 runs (4 k-points, cell with vacuum): from 30 s (40 atoms, 5 steps) to 3.3 min (120 atoms, 10 steps) on 16 vCPUs, summing to 9.8 min.", "r²SCAN+rVV10 single point, 15 runs: from 12 s (40 atoms, 12 k-points) to 80 s (120 atoms, 4 k-points, cell with vacuum) on 16 vCPUs (AMD EPYC), summing to 6.7 min.", "r²SCAN+rVV10 single point with band energies, 5 runs: from 11 s (40 atoms, 6 k-points, bands at 1 k-point) to 2.3 min (120 atoms, 4 k-points, bands at 14 k-points, cell with vacuum) on 16 vCPUs (AMD EPYC), summing to 7.7 min.", "HSE06 single point (40 atoms, 4 k-points): 19 s on 32 vCPUs (AMD EPYC).", "HSE06 single point, 4 runs (cell with vacuum): from 42 s (40 atoms, 2 k-points) to 2.3 min (80 atoms, 2 k-points) on 16 vCPUs (AMD EPYC), summing to 6.0 min.", "Together these used 14 vCPU-hours.", "These runs were for 4 cuts of its faces together."]}}